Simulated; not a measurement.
{"formula": "Cu3AsS4", "space_group": "P-43m", "property": "orbital make-up of the electronic states", "method": {"name": "r²SCAN, with Löwdin's projections of the states", "program": "our DFT code", "known_error": "In our tests on 61 crystals, our DFT code and VASP agreed within 0.05 eV on a centre and 1 point on a share nine times in ten, but another choice of orbitals often changes a share by 10 to 60% of itself, and typically moves a centre by 0.1 eV, or by 0.3 for an early metal's d and 0.7 for a metal's p."}, "notes": ["Our DFT code projects the states on free atoms' orbitals, made orthogonal by Löwdin's method, and our own script averages over energy, so counts and shares are approximate.", "A shell's centre is the mean energy of the middle 80% of its filled states, over all its element's atoms, and its marks are the means around their 10% and 90% points. Its count includes its share of the bonds, so a formally empty shell has one too.", "Energies are from the Fermi level, and states are counted down to −12 eV, or −17 for As 4s, As 4p and S 3p. A shell may have gaps between its marks, so its centre is a mean and needn't be a level. Weight in a distant band can pull a mark far out, and the centre too.", "Densities of states are of both spins, and are converged to about 5%, except beside narrow peaks and in dips. Those at the Fermi level are averaged over about 0.1 eV, so beside a steep edge they take in its tail.", "The rest of the states lies in shells that aren't named, such as most elements' outer s, or in no orbital, as between the atoms. Most metals' empty p shells aren't projected on, so their neighbours' counts and shares take in part of that weight.", "The remaining notes are on the crystal's structure and ground state.", "A real form can lie above another if it is made at high pressure or temperature. DFT can also misrank two forms, as r²SCAN puts rutile above anatase, and hcp Co above bcc.", "r²SCAN puts Cu's and Ag's filled d levels too high, so such a compound's gap is typically 0.6 to 1.1 eV too narrow, and can close."], "values": {"filled_shells": {"Cu 3d": {"electrons_per_atom": 9.7, "centre_eV": -2.39, "lower_mark_eV": -4.4, "upper_mark_eV": -1.0}, "As 4s": {"electrons_per_atom": 1.6, "centre_eV": -12.7, "lower_mark_eV": -16.1, "upper_mark_eV": -5.4}, "As 4p": {"electrons_per_atom": 2.7, "centre_eV": null, "lower_mark_eV": null, "upper_mark_eV": -2.2}, "S 3p": {"electrons_per_atom": 4.7, "centre_eV": -4.33, "lower_mark_eV": -6.7, "upper_mark_eV": -0.8}}, "states_at_the_fermi_level_per_eV_per_atom": 0.24, "mean_states_per_eV_per_atom_in_ranges_from_the_fermi_level": {"−1.5 to 0 eV": 0.75, "−0.3 to 0 eV": 0.46, "0 to 0.3 eV": 0.14, "0 to 1.5 eV": 0.17}, "shares_at_the_fermi_level_percent": {"S 3p": 51, "Cu 3d": 39, "As 4s": 4, "As 4p": 2, "the rest": 4}, "states_at_the_fermi_level_per_eV_per_atom_of_its_element": {"Cu 3d": 0.25, "As 4s": 0.076, "As 4p": 0.035, "S 3p": 0.25}}, "structure": {"cell": {"a": 5.259}, "sites": [["Cu", "3c", 0, 0.5, 0.5], ["As", "1a", 0, 0, 0], ["S", "4e", 0.2524, 0.2524, 0.2524]], "relaxed_in": "r²SCAN", "starting_structure": "a calculated one from the Materials Project"}, "ground_state": {"method": "r²SCAN", "program": "our DFT code", "energy_above_hull_meV_per_atom": 36, "magnetic_order": "none"}, "notes_on_the_results": {"notes": ["Part of As 4p lies far down, among the s bands, which pull its lower mark down to −14.2 eV, and can pull its centre too, which comes out at −6.82 eV, so neither is given as a value.", "Within 1.5 eV of the Fermi level the density of states, per eV and atom and averaged over about 0.1 eV, is highest (0.99) at −1.15 eV. It stays above half of that from −2.08 to −0.18 eV. Unaveraged, it is under 0.002, as in a gap or a very light band, from about +1.09 to +1.49 eV.", "The remaining notes are on the crystal's structure and ground state.", "Another structure of this formula, one built by analogy with a form of Cu₃SbS₄, in space group I-42m, lies 14 meV per atom below the crystal."]}, "run_times": {"this_property": ["Our DFT code, r²SCAN single point with density of states (8 atoms, 7×7×7 k-mesh, 13×13×13 k-mesh for the density of states): 39 s on 4 vCPUs (Intel Xeon)."]}}